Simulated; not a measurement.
{"case": "P in place of Si at the interface of C49-TiSi₂(010) on Si(001)", "method": "The results below are calculated by density functional theory, and not measured. Each follows the name of its functional. The learned potential PET-MAD relaxed 262 starting structures. From its lowest and displacements of the best, r²SCAN in our DFT code (PAW, 500 eV, Gaussian smearing of 0.1 eV) relaxed 24 to 0.02 eV/Å on a shifted 3×3 k-mesh, and gave the listed sites' values on 6×6. The slab has a dipole correction. Its two ends are held, at the distance that PET-MAD's relaxation or else the clean cell gave, unless r²SCAN's stress across it was over 0.3 GPa and so reset that. HSE06, also in our DFT code, ran on the whole cell at r²SCAN's structures. Its value is its difference from r²SCAN on 4×4, added to r²SCAN's. Taking that on 3×3 instead moves the energies and shifts that are given by up to 0.02 eV. For 3 of HSE06's sites our DFT code warned that a state with a gap or unpaired electrons might lie lower, which wasn't pursued. Band edges are the bulk crystal's in the same functional, placed in the cell by the potential at its atoms. For the lower density, only each region's lowest site, and any undistorted rival of a distorted one, were relaxed again by r²SCAN in a wider cell, with spin where they had it and values on 3×3. The meshes leave a change of under about 0.03 eV between the densities unresolved. A site has spin only where a moment is given. Nothing has spin–orbit coupling.", "check_against_measurements": "This method failed its check against measurements: r²SCAN missed 14 segregation and partition energies at silicides and germanides by 0.46 eV (root mean square), against 0.28 eV for guessing zero, though nearly all of those rest on one study each and about half weren't at equilibrium. Its shifts at the lowest site missed 22 measured changes in the effective barrier, mostly at unknown densities of dopant, by 0.26 eV, against 0.29 eV for guessing no change, and had the right sign for only 11 of the 15 that were 0.1 eV or more. No measurement tested the segregation energy from the semiconductor's interior, which site is lowest, the barriers themselves, or any value in HSE06 or at the lower density.", "numerical_checks": "In 24 cases at contacts, r²SCAN single points in VASP came within 0.08 eV of our DFT code's for one segregation energy each and any shift, and a finer k-mesh moved those by up to 0.04 eV. A longer search found no lower site for that energy but for a form of Se in Si that only a dense sheet can take. A slab thinner by a fifth moved four dopants' energies at one contact by up to 0.07 eV from the semiconductor's interior and 0.13 eV from the metal's.", "limits": "This is one ordered interface at 0 K, with one dopant atom in each cell. It has no steps, dislocations, vacancies, clusters or second phases, which can dominate a real sample, and nothing tests whether so much of the dopant would dissolve.", "interface": "Calculated figures here are r²SCAN's, unless another method is named. C49-TiSi₂ (space group Cmcm, with a = 3.53, b = 13.52 and c = 3.57 Å before straining) is laid with its (010) face on Si(001), and its [0 0 1] direction along the semiconductor's [1 3 0]. The semiconductor has r²SCAN's own lattice, and the contact is strained to fit it, by −3.4% along that direction and −2.4% across it. That leaves it under a mean compression of 8.3 GPa, which a relaxed film lacks. That stress raises a dopant's energy inside the contact by about 0.26 eV for each 5 Å³ that it adds, and does the opposite for one that shrinks the crystal. This orientation was picked because it fits a small cell, and needn't be the one in which a real film grows. The Si ends in a plane of 4 Si, with 1 bond between those atoms. The next plane has 5 Si, and the one over it 5 Ti. The bonds from the semiconductor to the contact, up to 1.2 times the sum of the covalent radii, are 6 Si–Si of 2.36 to 2.56 Å and 4 Si–Ti of 2.67 to 2.79 Å. The slab has 29 Å of the semiconductor under 17 Å of the contact. The contact's far face is held on the strained crystal's sites, and is bare. Hydrogen closes every bond of the semiconductor's far face. The learned potential PET-MAD searched over where each crystal ends and how the two lie, with single atoms of Ti and Si added or removed, and r²SCAN relaxed 10 of its lowest structures. The lowest of those was taken. Short anneals with that potential then found no lower arrangement of the same atoms, and in r²SCAN another is only 0.10 eV higher. The search may have missed a lower structure, and kept only abrupt ones, so any mixing or further reaction of the two crystals is left out. The structure wasn't compared with a measured one.", "definitions": "The segregation energy is that of the cell with P on the lowest site found at the interface, less that with it on the lowest found in one side's interior, both in place of Si. It is negative where the dopant prefers the interface, which reaches from about 3.9 Å under the boundary to 4.7 Å over it. The boundary is the height at which Si, below, meets C49-TiSi₂. The energies in sites count from that lowest site at the interface. Every cell is neutral and has one dopant, so in an interior too the dopants form a sheet. Its carriers can pass to the other side, 1 to 2 nm away, so that reference isn't a bulk crystal's at a set Fermi level. The shift is the doped cell's barrier for electrons less the clean cell's, from the electrostatic potential at the deep atoms of each side, so that it includes any band bending in the first 1 to 2 nm. The barrier for holes changes by as much the other way. A barrier lies between the Fermi level and a band edge of bulk Si, and is negative where the Fermi level is in that band. P was also tried in place of Ti or as an interstitial, with DFT only where the potential put that near the lowest. Sites that replace different atoms are compared at the chemical potentials that the crystals Si and TiSi₂ set.", "warnings": ["Some of these results are doubtful; see the notes after them."], "dopant_density_in_1e14_per_cm2": 1.69, "segregation_energy_eV": {"from the interior of Si": {"r2SCAN": -1.68, "HSE06": -1.73}, "from the interior of C49-TiSi₂": {"r2SCAN": -1.05, "HSE06": -1.06}}, "electron_barrier_shift_eV": {"r2SCAN": 0.06, "HSE06": 0.09}, "lowest_site_at_the_interface": {"relaxed_in": "r2SCAN", "place": "the first atomic layer of C49-TiSi₂", "sort": "in place of Si", "height_over_the_boundary_A": 0.9, "neighbours": "1 Si at 2.22 Å and 4 Ti at 2.49 to 2.58 Å", "replaces_atom": 82}, "partition_energy_eV": {"inside C49-TiSi₂ less inside Si": {"r2SCAN": -0.63, "HSE06": -0.67}}, "barriers_eV": {"r2SCAN": {"clean": {"for electrons": 0.4, "for holes": 0.38}, "doped": {"for electrons": 0.46, "for holes": 0.32}}, "HSE06": {"clean": {"for electrons": 0.53, "for holes": 0.62}, "doped": {"for electrons": 0.62, "for holes": 0.53}}}, "at_a_lower_density_in_r2SCAN": {"dopant_density_in_1e14_per_cm2": 0.84, "segregation_energy_eV": {"from the interior of Si": -1.6, "from the interior of C49-TiSi₂": -1.02}, "electron_barrier_shift_eV": 0.05, "neighbours_at_the_interface": "1 Si at 2.23 Å and 4 Ti at 2.49 to 2.58 Å"}, "sites": [{"relaxed_in": "r2SCAN", "place": "the interior of Si", "sort": "in place of Si", "height_over_the_boundary_A": -15.8, "neighbours": "4 Si at 2.36 Å", "replaces_atom": 43, "counts_as_the_interface": false, "energy_eV": {"r2SCAN": 1.68, "HSE06": 1.73}, "raises_the_upper_ends_levels_against_the_lowers_by_eV": {"r2SCAN": 0.5}}, {"relaxed_in": "r2SCAN", "place": "the sixth atomic layer of Si", "sort": "in place of Si", "height_over_the_boundary_A": -7.7, "neighbours": "4 Si at 2.34 to 2.36 Å", "replaces_atom": 58, "counts_as_the_interface": false, "energy_eV": {"r2SCAN": 1.53}, "raises_the_upper_ends_levels_against_the_lowers_by_eV": {"r2SCAN": 0.43}}, {"relaxed_in": "r2SCAN", "place": "the third atomic layer of Si", "sort": "in place of Si", "height_over_the_boundary_A": -3.7, "neighbours": "4 Si at 2.31 to 2.38 Å", "replaces_atom": 79, "counts_as_the_interface": true, "energy_eV": {"r2SCAN": 1.19, "HSE06": 1.15}, "electron_barrier_shift_eV": {"r2SCAN": -0.39, "HSE06": -0.51}}, {"relaxed_in": "r2SCAN", "place": "the first atomic layer of Si", "sort": "in place of Si", "height_over_the_boundary_A": -0.9, "neighbours": "3 Si at 2.30 to 2.31 Å and 1 Ti at 2.64 Å", "replaces_atom": 81, "counts_as_the_interface": true, "energy_eV": {"r2SCAN": 0.79}, "electron_barrier_shift_eV": {"r2SCAN": -0.06}}, {"relaxed_in": "r2SCAN", "place": "the first atomic layer of C49-TiSi₂", "sort": "in place of Si", "height_over_the_boundary_A": 0.5, "neighbours": "2 Si at 2.31 Å and 4 Ti at 2.67 to 2.68 Å", "replaces_atom": 88, "counts_as_the_interface": true, "energy_eV": {"r2SCAN": 0.45}, "electron_barrier_shift_eV": {"r2SCAN": -0.04}}, {"relaxed_in": "r2SCAN", "place": "the first atomic layer of C49-TiSi₂", "sort": "in place of Si", "height_over_the_boundary_A": 0.9, "neighbours": "1 Si at 2.22 Å and 4 Ti at 2.49 to 2.58 Å", "replaces_atom": 82, "counts_as_the_interface": true, "energy_eV": {"r2SCAN": 0.0, "HSE06": 0.0}, "electron_barrier_shift_eV": {"r2SCAN": 0.06, "HSE06": 0.09}}, {"relaxed_in": "r2SCAN", "place": "the first atomic layer of C49-TiSi₂", "sort": "in place of Si", "height_over_the_boundary_A": 0.9, "neighbours": "1 Si at 2.32 Å and 4 Ti at 2.44 to 2.60 Å", "replaces_atom": 94, "counts_as_the_interface": true, "energy_eV": {"r2SCAN": 0.26}, "electron_barrier_shift_eV": {"r2SCAN": 0.07}}, {"relaxed_in": "r2SCAN", "place": "the interior of C49-TiSi₂", "sort": "in place of Si", "height_over_the_boundary_A": 7.8, "neighbours": "2 Si at 2.33 Å and 6 Ti at 2.51 to 2.72 Å", "replaces_atom": 128, "counts_as_the_interface": false, "energy_eV": {"r2SCAN": 1.05, "HSE06": 1.06}}], "change_in_an_electrons_potential_energy": {"about": "In r²SCAN, with the dopant on that lowest site: the median over the other atoms in slices of 4 Å, against the deep atoms of Si.", "height_over_the_boundary_A": [-29, -26, -23, -19, -14, -10, -6, -2, 3, 7, 10, 14, 17], "eV": [0.0, 0.0, 0.0, 0.0, 0.0, 0.0, -0.01, 0.0, -0.05, -0.06, -0.06, -0.06, -0.06]}, "structures": {"about": "Cartesian positions in Å, both relaxed in r²SCAN. The doped one has the lowest site at the interface, and began from PET-MAD's relaxed structure. Atoms count from 1.", "cell": [[7.6993, 0.0, 0.0], [0.0, 7.6993, 0.0], [0.0, 0.0, 61.1547]], "boundary_z": 37.22, "held_atoms": [1, 2, 9, 10, 17, 18, 25, 26, 33, 34, 35, 36, 37, 38, 39, 40, 141, 143, 144, 149, 151, 152, 157, 159, 160, 165, 167, 168, 173, 175, 176], "clean": ["Si 3.557 3.854 7.873", "Si 3.905 5.779 9.159", "Si 5.825 1.930 10.520", "Si 5.788 3.855 11.880", "Si 0.014 0.005 13.240", "Si 0.016 1.930 14.601", "Si 1.941 5.780 15.962", "Si 1.941 0.005 17.323", "Si 3.558 0.004 7.873", "Si 3.905 1.929 9.159", "Si 5.825 5.779 10.520", "Si 5.788 0.005 11.880", "Si 0.014 3.855 13.240", "Si 0.016 5.780 14.601", "Si 1.941 1.930 15.962", "Si 1.941 3.856 17.323", "Si 7.406 3.855 7.877", "Si 0.056 5.780 9.162", "Si 1.976 1.930 10.520", "Si 1.939 3.855 11.880", "Si 3.864 0.005 13.241", "Si 3.866 1.930 14.602", "Si 5.791 5.780 15.963", "Si 5.791 0.006 17.325", "Si 7.405 0.005 7.877", "Si 0.055 1.930 9.162", "Si 1.977 5.780 10.520", "Si 1.939 0.005 11.880", "Si 3.864 3.855 13.241", "Si 3.866 5.780 14.602", "Si 5.791 1.930 15.963", "Si 5.791 3.855 17.325", "H 2.084 3.853 7.670", "H 4.124 3.854 6.500", "H 2.085 0.004 7.669", "H 4.125 0.004 6.500", "H 0.270 3.855 6.503", "H 5.932 3.857 7.678", "H 5.931 0.006 7.679", "H 0.269 0.005 6.503", "Si 3.865 3.856 18.685", "Si 3.865 5.781 20.047", "Si 5.790 1.931 21.404", "Si 5.790 3.855 22.765", "Si 0.012 0.007 24.131", "Si 0.013 1.932 25.493", "Si 1.941 5.781 26.832", "Si 1.935 7.697 28.195", "Si 3.852 3.857 29.578", "Si 3.865 0.006 18.685", "Si 3.864 1.931 20.046", "Si 5.791 5.781 21.406", "Si 5.791 0.008 22.765", "Si 0.011 3.855 24.130", "Si 0.007 5.780 25.491", "Si 1.941 1.932 26.847", "Si 1.947 3.865 28.195", "Si 3.840 0.003 29.572", "Si 0.017 3.856 18.685", "Si 0.017 5.780 20.047", "Si 1.941 1.931 21.411", "Si 1.941 3.857 22.774", "Si 3.871 0.007 24.130", "Si 3.869 1.931 25.493", "Si 5.791 5.781 26.871", "Si 5.788 0.012 28.233", "Si 0.042 3.861 29.572", "Si 0.017 0.006 18.685", "Si 0.018 1.931 20.046", "Si 1.941 5.781 21.410", "Si 1.941 0.006 22.774", "Si 3.869 3.856 24.131", "Si 3.875 5.782 25.491", "Si 5.791 1.931 26.862", "Si 5.794 3.851 28.233", "Si 0.031 0.006 29.578", "Si 3.858 5.783 30.941", "Si 5.791 1.932 32.186", "Si 5.746 3.801 33.576", "Si 7.690 7.697 35.047", "Si 0.005 1.911 36.420", "Si 3.450 6.584 38.231", "Si 3.818 1.926 30.931", "Si 5.791 5.782 32.290", "Si 5.836 0.063 33.577", "Si 7.598 3.819 35.003", "Si 7.041 5.776 36.259", "Si 1.941 1.935 37.767", "Si 0.025 5.780 30.941", "Si 1.941 1.932 32.390", "Si 1.907 3.900 33.739", "Si 3.984 0.047 35.004", "Si 3.878 1.955 36.421", "Si 6.501 0.504 38.177", "Si 0.065 1.937 30.931", "Si 1.941 5.782 32.319", "Si 1.975 7.664 33.739", "Si 3.892 3.867 35.048", "Si 4.540 5.789 36.260", "Si 5.080 3.367 38.178", "Ti 1.166 7.320 38.961", "Ti 6.557 0.385 42.940", "Si 1.170 7.319 43.556", "Si 7.329 6.559 40.881", "Si 0.401 1.165 40.927", "Ti 4.208 1.212 38.957", "Ti 1.941 1.936 42.971", "Si 4.256 1.167 43.559", "Si 2.696 0.401 40.921", "Si 3.481 2.706 40.927", "Ti 2.716 4.250 38.961", "Ti 0.389 5.016 42.934", "Si 2.711 4.252 43.556", "Si 1.185 3.470 40.921", "Si 1.941 5.785 40.912", "Ti 7.373 2.658 38.957", "Ti 5.024 3.486 42.940", "Si 7.325 2.704 43.559", "Si 5.790 1.936 40.916", "Si 6.557 4.242 40.883", "Ti 5.791 5.785 38.748", "Ti 3.493 6.555 42.934", "Si 5.790 5.785 43.573", "Si 4.252 5.012 40.881", "Si 5.024 7.328 40.883", "Si 0.433 4.986 38.231", "Ti 2.710 0.396 45.803", "Si 0.400 1.162 45.160", "Ti 5.790 1.936 45.805", "Si 3.481 2.709 45.160", "Ti 4.252 5.016 45.806", "Si 1.941 5.785 45.165", "Ti 1.171 3.476 45.803", "Si 6.561 4.243 45.169", "Ti 7.329 6.555 45.806", "Si 5.020 7.327 45.169", "Ti 0.401 1.166 49.816", "Si 2.710 0.396 50.507", "Si 1.171 7.326 47.814", "Si 1.941 1.936 47.817", "Ti 4.250 1.166 52.649", "Si 1.941 1.936 52.151", "Si 2.711 0.397 54.654", "Si 3.480 2.706 54.655", "Ti 3.481 2.706 49.816", "Si 5.790 1.936 50.507", "Si 4.251 1.166 47.815", "Si 5.020 3.476 47.819", "Ti 7.330 2.706 52.649", "Si 5.020 3.476 52.151", "Si 5.790 1.936 54.654", "Si 6.560 4.246 54.655", "Ti 1.941 5.786 49.816", "Si 4.250 5.016 50.507", "Si 2.710 4.246 47.814", "Si 3.480 6.557 47.819", "Ti 5.790 5.786 52.649", "Si 3.481 6.556 52.150", "Si 4.250 5.016 54.654", "Si 5.020 7.326 54.655", "Ti 6.560 4.246 49.818", "Si 1.171 3.476 50.507", "Si 7.330 2.706 47.815", "Si 0.401 5.015 47.819", "Ti 2.710 4.246 52.649", "Si 0.401 5.016 52.150", "Si 1.171 3.476 54.654", "Si 1.941 5.786 54.655", "Ti 5.021 7.326 49.818", "Si 7.330 6.556 50.507", "Si 5.790 5.786 47.816", "Si 6.561 0.396 47.819", "Ti 1.171 7.326 52.649", "Si 6.560 0.396 52.151", "Si 7.330 6.556 54.654", "Si 0.401 1.166 54.655"], "doped": ["Si 3.557 3.854 7.829", "Si 3.905 5.779 9.114", "Si 5.824 1.942 10.475", "Si 5.785 3.870 11.834", "Si 0.010 0.030 13.193", "Si 0.010 1.958 14.554", "Si 1.934 5.817 15.914", "Si 1.932 0.046 17.275", "Si 3.558 0.004 7.829", "Si 3.905 1.929 9.115", "Si 5.824 5.792 10.474", "Si 5.785 0.020 11.834", "Si 0.010 3.880 13.193", "Si 0.010 5.807 14.554", "Si 1.934 1.968 15.914", "Si 1.932 3.896 17.274", "Si 7.406 3.855 7.833", "Si 0.056 5.780 9.117", "Si 1.975 1.942 10.474", "Si 1.936 3.870 11.834", "Si 3.860 0.030 13.194", "Si 3.860 1.958 14.554", "Si 5.784 5.817 15.915", "Si 5.781 0.046 17.276", "Si 7.405 0.005 7.833", "Si 0.055 1.930 9.117", "Si 1.976 5.792 10.475", "Si 1.936 0.021 11.834", "Si 3.860 3.880 13.194", "Si 3.860 5.808 14.554", "Si 5.784 1.968 15.915", "Si 5.781 3.896 17.276", "H 2.084 3.853 7.625", "H 4.124 3.854 6.455", "H 2.085 0.004 7.624", "H 4.125 0.004 6.456", "H 0.270 3.855 6.459", "H 5.932 3.857 7.634", "H 5.931 0.006 7.635", "H 0.269 0.005 6.458", "Si 3.855 3.906 18.636", "Si 3.853 5.834 19.998", "Si 5.778 1.994 21.353", "Si 5.774 3.920 22.714", "Si -0.004 0.083 24.081", "Si -0.006 2.011 25.443", "Si 1.924 5.871 26.778", "Si 1.912 7.788 28.144", "Si 3.830 3.956 29.531", "Si 3.855 0.056 18.636", "Si 3.852 1.984 19.997", "Si 5.778 5.843 21.356", "Si 5.777 0.074 22.714", "Si -0.005 3.931 24.079", "Si -0.012 5.858 25.440", "Si 1.923 2.020 26.796", "Si 1.931 3.959 28.140", "Si 3.816 0.101 29.521", "Si 0.007 3.906 18.636", "Si 0.005 5.833 19.997", "Si 1.928 1.994 21.361", "Si 1.925 3.922 22.723", "Si 3.855 0.084 24.077", "Si 3.851 2.010 25.441", "Si 5.769 5.870 26.817", "Si 5.763 0.103 28.180", "Si 0.023 3.970 29.510", "Si 0.007 0.056 18.636", "Si 0.006 1.984 19.996", "Si 1.928 5.844 21.360", "Si 1.926 0.072 22.723", "Si 3.853 3.931 24.079", "Si 3.857 5.862 25.436", "Si 5.771 2.021 26.811", "Si 5.771 3.945 28.181", "Si 0.005 0.109 29.525", "Si 3.832 5.887 30.894", "Si 5.774 2.051 32.125", "Si 5.713 3.910 33.529", "Si 7.660 7.803 35.028", "Si -0.043 2.019 36.402", "P 3.486 6.482 38.061", "Si 3.791 2.024 30.883", "Si 5.767 5.891 32.240", "Si 5.843 0.188 33.507", "Si 7.559 3.916 34.956", "Si 7.029 5.861 36.235", "Si 1.925 1.983 37.734", "Si 0.001 5.885 30.889", "Si 1.903 2.046 32.333", "Si 1.861 4.013 33.681", "Si 3.977 0.224 34.890", "Si 3.832 2.095 36.373", "Si 6.564 0.445 38.260", "Si 0.039 2.052 30.864", "Si 1.914 5.899 32.272", "Si 1.936 7.789 33.690", "Si 3.844 4.004 34.984", "Si 4.460 5.981 36.128", "Si 5.057 3.320 38.148", "Ti 1.244 7.280 38.914", "Ti 6.563 0.366 42.928", "Si 1.169 7.302 43.558", "Si 7.334 6.524 40.862", "Si 0.412 1.135 40.901", "Ti 4.194 1.106 38.922", "Ti 1.948 1.914 42.954", "Si 4.260 1.148 43.560", "Si 2.708 0.373 40.918", "Si 3.489 2.677 40.897", "Ti 2.726 4.273 38.937", "Ti 0.401 4.991 42.936", "Si 2.714 4.226 43.559", "Si 1.188 3.453 40.907", "Si 1.946 5.764 40.919", "Ti 7.360 2.655 38.939", "Ti 5.025 3.458 42.937", "Si 7.332 2.683 43.555", "Si 5.793 1.899 40.898", "Si 6.561 4.218 40.893", "Ti 5.747 5.755 38.843", "Ti 3.488 6.535 42.957", "Si 5.796 5.765 43.562", "Si 4.256 4.982 40.917", "Si 5.024 7.291 40.912", "Si 0.396 4.989 38.155", "Ti 2.715 0.380 45.803", "Si 0.403 1.147 45.162", "Ti 5.794 1.920 45.803", "Si 3.485 2.689 45.163", "Ti 4.255 5.000 45.803", "Si 1.943 5.768 45.164", "Ti 1.173 3.459 45.802", "Si 6.565 4.227 45.162", "Ti 7.333 6.540 45.804", "Si 5.026 7.308 45.166", "Ti 0.401 1.159 49.816", "Si 2.711 0.391 50.505", "Si 1.173 7.314 47.814", "Si 1.943 1.924 47.816", "Ti 4.250 1.166 52.649", "Si 1.941 1.934 52.150", "Si 2.711 0.397 54.654", "Si 3.480 2.706 54.655", "Ti 3.482 2.699 49.815", "Si 5.791 1.931 50.506", "Si 4.253 1.155 47.814", "Si 5.022 3.465 47.818", "Ti 7.330 2.706 52.649", "Si 5.021 3.474 52.151", "Si 5.790 1.936 54.654", "Si 6.560 4.246 54.655", "Ti 1.942 5.779 49.816", "Si 4.251 5.011 50.506", "Si 2.713 4.234 47.814", "Si 3.483 6.545 47.817", "Ti 5.790 5.786 52.649", "Si 3.481 6.554 52.149", "Si 4.250 5.016 54.654", "Si 5.020 7.326 54.655", "Ti 6.561 4.239 49.816", "Si 1.171 3.471 50.506", "Si 7.332 2.694 47.814", "Si 0.403 5.003 47.817", "Ti 2.710 4.246 52.649", "Si 0.401 5.015 52.150", "Si 1.171 3.476 54.654", "Si 1.941 5.786 54.655", "Ti 5.022 7.319 49.817", "Si 7.331 6.551 50.506", "Si 5.793 5.774 47.815", "Si 6.563 0.385 47.819", "Ti 1.171 7.326 52.649", "Si 6.561 0.395 52.151", "Si 7.330 6.556 54.654", "Si 0.401 1.166 54.655"]}, "notes_on_the_results": {"warnings": ["On some of the other sites r²SCAN's Fermi level reaches a band edge, which limits their shifts.", "In r²SCAN the fit leaves C49-TiSi₂ under a mean pressure of 8.3 GPa, which can move a misfitting dopant's energy there by tenths of an eV from a relaxed film's.", "In r²SCAN a site about halfway to the interior of Si differs from the like site there by −0.15 eV, so that reference depends on its depth or its neighbours."]}, "run_times": ["r²SCAN relaxation in our DFT code, 30 runs (176 to 352 atoms): 179 to 910 s each on 16 vCPUs (AMD EPYC, Intel Xeon).", "search of the dopant's sites with the learned potential PET-MAD (176 atoms): 692 s on 16 vCPUs (AMD EPYC).", "r²SCAN single point in our DFT code, 24 runs (2 to 352 atoms): 3 to 637 s each on 16 vCPUs (AMD EPYC, Intel Xeon).", "HSE06 single point in our DFT code, 5 runs (176 atoms): 366 to 773 s each on 60 vCPUs (AMD EPYC, Intel Xeon).", "HSE06 single point in our DFT code, 5 runs (176 atoms): 318 to 496 s each on 32 vCPUs (AMD EPYC).", "r²SCAN single point in our DFT code, 3 runs (352 atoms): 310 to 393 s each on 32 vCPUs (AMD EPYC).", "r²SCAN band edges of a bulk crystal in our DFT code, 2 runs (2 atoms): 5 s each on 16 vCPUs (AMD EPYC).", "HSE06 band edges of a bulk crystal in our DFT code (2 atoms): 7 s on 16 vCPUs (AMD EPYC)."]}